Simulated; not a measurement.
{"formula": "MgHgS2", "space_group": "Cm", "property": "effective masses", "method": {"name": "r²SCAN without spin–orbit coupling or phonons, as the bare bands' conductivity masses, averaged over each edge's carriers at 300 K", "program": "The DFT code and BoltzTraP2 26.3.1", "known_error": "In our tests against HSE06 with spin–orbit coupling, r²SCAN's mean masses were 8% off for the electrons of 12 semiconductors and 13% off for the holes of nine, which were mostly too light."}, "notes": ["A carrier's mass is the harmonic mean over directions.", "The distance to the next band is the least at one k-point, among the states within 0.1 eV of the edge.", "The remaining notes are on the crystal's structure and ground state.", "The gap in r²SCAN is typically 20 to 30% too narrow, by our tests."], "structure": {"cell": {"a": 13.597, "b": 4.113, "c": 7.047, "beta": 100.27}, "sites": [["Mg", "2a", 0, 0, 0], ["Mg", "2a", 0.2533, 0, 0.7495], ["Hg", "2a", 0.5029, 0, 0.5053], ["Hg", "2a", 0.7493, 0, 0.2364], ["S", "2a", 0.0709, 0, 0.7035], ["S", "2a", 0.3114, 0, 0.4403], ["S", "2a", 0.5571, 0, 0.1745], ["S", "2a", 0.8171, 0, 0.9194]], "relaxed_in": "r²SCAN", "starting_structure": "a calculated one from the Alexandria database"}, "values": {"electron_mass_mₑ": 0.21, "electron_masses_by_direction_mₑ": {"along b": 0.19, "along c": 0.22, "normal to the bc plane": 0.24}, "electron_density_of_states_mass_mₑ": 0.21, "effective_density_of_conduction_states_at_300_K_per_cm3": 2.4e+18, "conduction_bottom_at": "Γ", "distance_to_the_next_conduction_band_eV": 1.36, "hole_mass_mₑ": 0.82, "hole_masses_by_direction_mₑ": {"along b": 0.34, "at 19° from the normal to the ab plane": 1.8, "at 19° from a": 5.9}, "hole_density_of_states_mass_mₑ": 1.4, "effective_density_of_valence_states_at_300_K_per_cm3": 4.1e+19, "valence_top_at": "Γ", "distance_to_the_next_valence_band_eV": 0.06}, "ground_state": {"method": "r²SCAN", "program": "dft", "energy_above_hull_meV_per_atom": 36, "magnetic_order": "none"}, "run_times": {"this_property": ["r²SCAN single point with band energies (8 atoms, 60 k-points, bands at 80 k-points): 18 s on 4 vCPUs (AMD EPYC).", "r²SCAN single point with band energies, 4 runs (8 atoms, 60 k-points): from 11 s (bands at 258 k-points) to 15 s (bands at 286 k-points) on 16 vCPUs (AMD EPYC), summing to 51 s.", "BoltzTraP2, band interpolation and Boltzmann transport (8 atoms, 4 bands, 592 irreducible k-points): 6 s on 4 vCPUs (Intel Xeon).", "Together these used 15 vCPU-minutes."]}}